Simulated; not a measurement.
{"formula": "CaTiO3", "space_group": "Pm-3m", "property": "the cohesive energy", "method": {"name": "diffusion Monte Carlo on cohesion, starting from the crystal as relaxed in r²SCAN", "program": "QMCPACK 4.4.0; Quantum ESPRESSO 7.5", "as_run": ["QMCPACK calculated the energy by diffusion Monte Carlo, with the nodes of LDA's orbitals, for the structure that r²SCAN relaxed, and moved no atom."], "by_quantity": ["cohesive energy: diffusion Monte Carlo"], "in_general": "Fixed-node diffusion Monte Carlo on LDA's orbitals with ccECP pseudopotentials, extrapolated from two supercells and two time steps, without vibrations or spin–orbit coupling. In our tests this set-up missed twelve simple crystals' measurements without zero-point energy (Goldzak et al., 2022) by 0.05 eV per atom on average and 0.12 at most. r²SCAN's average was 0.06. This set-up missed some compounds of Ti or later groups' metals by up to 0.8. Quantum ESPRESSO gives the crystal's orbitals and size corrections, and QMCPACK its energy. The free atoms are QMCPACK's on PySCF's orbitals, or PySCF's alone for H, Li, Be, Na and Mg. Our own scripts extrapolate the energies.", "caveats": ["In our tests, compounds of Ti were bound too weakly, by up to 0.8 eV for each such atom, so the cohesive energy of CaTiO₃ may be up to 0.16 eV per atom too low, beyond its error.", "The error is that of the walks' statistics and of the extrapolation from two supercells to an endless crystal, with an allowance for the fixed nodes and the pseudopotentials. That allowance, 0.06 eV per atom, mostly cancels between two forms of one formula. But a run scatters by about 0.02, or about its statistical error where that is larger, and such scatter doesn't cancel."]}, "notes": ["QMCPACK calculated the energy by diffusion Monte Carlo, with the nodes of LDA's orbitals, for the structure that r²SCAN relaxed, and moved no atom.", "The error is that of the walks' statistics and of the extrapolation from two supercells to an endless crystal, with an allowance for the fixed nodes and the pseudopotentials. That allowance, 0.06 eV per atom, mostly cancels between two forms of one formula. But a run scatters by about 0.02, or about its statistical error where that is larger, and such scatter doesn't cancel. The statistical error is a chosen aim, which longer walks would lower."], "caution": "Some of these results are doubtful; see the notes after them.", "values": {"cohesive_energy_by_diffusion_Monte_Carlo_in_eV_per_atom": 6.22, "correction_by_diffusion_Monte_Carlo_to_the_cohesive_energy_in_eV_per_atom": null}, "structure": {"cell": {"a": 3.852}, "sites": [["Ca", "1a", 0, 0, 0], ["Ti", "1b", 0.5, 0.5, 0.5], ["O", "3c", 0, 0.5, 0.5]], "relaxed_in": "r²SCAN", "starting_structure": "a calculated one from the Materials Project"}, "notes_on_the_results": {"notes": ["Cohesive energy by diffusion Monte Carlo: 6.22 ± 0.09 eV per atom, from free atoms with the same pseudopotentials, without zero-point motion.", "r²SCAN itself gives 6.44 eV per atom. The difference, −0.22, doesn't count as a correction, since this set-up may have a larger error for such a compound.", "The walks were in supercells of 10 and 30 atoms at a time step of 0.025 Ha⁻¹, and in the smaller at 0.05 too. Their cohesive energies were first corrected in LDA, by −0.071 and −0.039 eV per atom for their k-points, and by −0.850 and −0.283 for their size, after Kwee, Zhang and Krakauer (2008). The extrapolation to an endless crystal then changes the larger's by +0.040, and that to no time step by −0.064. The walks' statistics alone give an error of 0.035. In our tests, compounds of Ti were bound too weakly, by up to 0.8 eV for each such atom, so the cohesive energy of CaTiO₃ may be up to 0.16 eV per atom too low, beyond its error."], "on_the_method": {"caveats": ["At room temperature the crystal is orthorhombic, so a measurement may be of that form and not of this one."], "uncertainty_of_the_calculation": {"cohesive energy": "0.09 eV per atom"}}}, "run_times": {"this_calculation": ["Quantum ESPRESSO, LDA ground states without and with the KZK finite-size correction (5 atoms, 6×6×6 k-mesh, 500 Ry cutoff): 52 s on 16 vCPUs (AMD EPYC)."]}}